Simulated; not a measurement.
{"film": "amorphous In–Zn oxide (In:Zn = 5:1)", "defect": "one N in place of an O", "series": "N atoms in place of O in amorphous In–Zn oxide (In:Zn = 5:1), from site to site", "method": "Plane-wave PAW DFT in our DFT code, at the one k-point (¼, ¼, ¼) and at the film's own fixed lattice. r²SCAN found the structures, with the middle of a smooth cutoff at 330 eV in the searches and then at 540 eV. HSE06, DD-PBE0 and HISS are single points at those structures, at 510 eV. DD-PBE0 has 1/ε∞ = 0.244 of exact exchange, by the film's calculated ε∞, and HISS is a double range-separated hybrid. An even number of electrons was relaxed without spin, and then tested for a lower magnetic state in r²SCAN, but not in the hybrids. \"HSE06, relaxed\" is no single point, but has each structure converged again in HSE06. At each charge DFT relaxed starting structures about the site. Where a first round of those gave a form of the wanted sort, with an even number of electrons, a learned potential proposed more. The lowest form of that sort was taken, which needn't be the lowest in the cell. Where hops were searched, it then settled, step by step, into any lower minimum that it reaches with its charge kept, either over less than 0.2 eV or, if that minimum is no hop away, by a way no higher than its lowest hop. The film wasn't annealed about it. At −1 it's the ion N³⁻ at the chosen O's site, or within 2.5 Å of it. At 0 that N has one hole, and at +1 it's bonded to a neighbouring O, wherever the two then lie. A lone N with two holes, or one that is bonded to several O, wasn't searched. A single hole counts as trapped if two atoms have at least 0.45 of its spin in r²SCAN, by Hirshfeld's moments. r²SCAN tends to spread a hole, and to distort the film too little about it. It may find none where a hybrid would, and the hybrids' single points may bind one too weakly. That, or a missed form, would make the correlation energy U too low. A formation energy has the Fermi level at the same method's conduction edge, counts N from ½N₂ and O from ½O₂ at rest, and has Kumagai and Oba's correction for a charge's images. A level (q/q′) is the Fermi level at which those charges' lowest forms tie. Unless they say otherwise, levels are counted from the same method's conduction edge in the perfect cell, with its atoms at rest, so a positive one is in the band. The valence edge is that cell's highest filled level, and a level under it means that the holes would rather be in the band. Two charges' forms may lie at different places, and what is calculated from both then includes the energy of that move. The edges are from a 2×2×2 mesh through Γ. Electrons that spread over more than a quarter of the atoms are the band's, and give no value. Atoms' charges and spins, lengths and harmonic wavenumbers are r²SCAN's, the last with all but the defect's own atoms held. A free energy adds the ideal gases, those atoms' modes and an O₂'s spin states, less the chosen O's three modes for each O of the film that those atoms include or replace, and no other change in the film's vibrations or edges. To see whether the glass itself had relaxed, each of r²SCAN's forms was undone and relaxed, which can miss a gain. A form one hop away wasn't, and may include one. It's the end of a hop that was recorded, and others may end lower. In, Ga and Zn count as bonded to O, F or N within 2.65, 2.35 and 2.5 Å, and to Cl within 0.35 more. Two anions are bonded within 2.1 Å, or 2.3 with Cl. A metal's count of O leaves out an added O₂. Its bond to O is broken or made if it passes that length by 0.15 Å on both sides. Coordinates are in Å from the middle of the defect's anions, or from the O that has most of a lone hole, as are a form's distances to the chosen site and to other forms. The film's change leaves out any atom that is added or taken out, with its bonds.", "film's_making": "The film is modelled by 7 cubic, periodic and stoichiometric cells of 174 atoms, with no surface and no hydrogen of their own. A learned potential cooled each from a melt, at 30 K/ps from 1,900 to 700 K, at no pressure. Most compositions were cooled more slowly, but those like this one then tend to crystallise. 1 more of this film's cells was dropped for beginning to crystallise. r²SCAN relaxed the cells to zero pressure, though a cube keeps a shear stress of about 1 GPa, and aged them: it put a vacancy (neutral, and +2) or a proton at each O, or a hydride beside each metal atom, relaxed, undid that and relaxed again, and kept any form that was over 0.04 eV lower with no O–O or metal–metal bond. A wider search can still find lower ones. A sputtered or ALD film isn't made so, and its structure may differ.", "known_errors": "At 30 sites of ten such defects in three compositions, r²SCAN's search was repeated with up to twice the starts and other random shakes. Of their 55 forms, 51 kept their energy within 0.05 eV. The other four differed by 0.3 to 0.5 eV (20 to 35% of r²SCAN's mean gap), two each way, so a search can miss a lower form. In cells four times as large, relaxed again in r²SCAN at the lower cutoff and with no new search, 55 formation energies moved by 0.13 eV, and 39 levels by 0.12 (root mean squares; both about 9% of that gap). Those of charged added O, of two holes and of two trapped electrons moved by up to 0.5. At the same structures, 16 r²SCAN levels differed in VASP by 0.04 eV, and 47 formation energies by 0.08 (root mean squares; 3 and 6% of that gap). From each method's conduction edge, 27 two-electron levels of added O, and of N, F or Cl in an O's place, lay on average 0.60 eV higher in r²SCAN than in the RPA with G₀W₀'s edge, and 0.42 higher in HSE06 (20 and 14% of G₀W₀'s gap). DD-PBE0's and HISS's differed from the RPA's by 2 and 4% of it (root mean squares).", "lab_check": "No energy or level of this defect in an amorphous film was compared with a measurement, so those and their trends with composition are unchecked. In crystals, the enthalpies of making Zn₃N₂, GaN and InN from their metals' oxides and N₂, with O₂ given off, were compared with measured ones, at 298 K and with r²SCAN's harmonic modes. HSE06's were 8% too low (0.39 eV for each N; a root mean square), which misses our bar of 0.2 eV, DD-PBE0's 8%, r²SCAN's 6% and HISS's 3%. HSE06's changes between metals were off by 22% of the measured changes, within our bar of 50%. In crystalline ZnO, the (0/−1) level's depth under the conduction edge was compared with a measured optical threshold. HSE06's was 45% too shallow (0.95 eV), which misses our bar of 0.3 eV, r²SCAN's 72%, DD-PBE0's 30% and HISS's 27%, though a threshold can overstate a level's depth. There HSE06 puts most of the neutral form's hole on N, as is observed. The level's change between oxides is unchecked. HSE06's gap of amorphous InGaZnO₄ is 21% under measured ones, and DD-PBE0's and HISS's are 8 to 9% over.", "cell": {"atoms": "In60 Zn12 O102", "side_Å": 13.25, "film's_density_g/cm³": 6.63}, "site": "cell 4, site 76 (In3), an O that was chosen at random, apart from its cell's others", "that_O_in_the_perfect_film": {"its_metals_(and_how_many_O_each_has)": "In at 2.04 Å (5 O), In at 2.11 Å (6 O), In at 2.15 Å (6 O)", "Bader_charge_e": -1.28, "electron's_potential_energy_over_the_mean_at_O_eV": 0.48, "atoms_within_3.5_Å_of_it_xyz": "O 0.00 0.00 0.00; In 1.77 -1.02 0.03; In -1.51 -0.92 -1.15; In -0.10 1.34 1.68; O -1.57 -0.17 2.38; Zn -0.80 -1.96 1.96; O 1.45 2.39 0.85; O -1.31 -2.65 -0.03; O 0.15 -1.12 -2.78; O -1.80 0.84 -2.26; O 1.01 -2.58 1.31; O -1.91 2.31 0.75; O 1.69 0.40 2.72; O 2.71 -0.05 -1.83; In -1.52 2.71 -1.24"}, "cell's_gap_eV": {"r²SCAN": 0.75, "HSE06": 1.75, "DD-PBE0": 2.38, "HISS": 2.64, "HSE06, relaxed": 1.83}, "calculated_static_permittivity_in_the_correction": 15.4, "charges": [{"charge": "+1", "starting_structures": "33", "it_is": "N bonded to an O", "bonds": ["O–N at 1.485 Å"], "its_anions": [{"atom": "O", "its_metals_(and_how_many_O_each_has)": "Zn at 1.90 Å (5 O), In at 2.31 Å (6 O)", "Bader_charge_e": -0.89}, {"atom": "N", "its_metals_(and_how_many_O_each_has)": "In at 2.19 Å (4 O), In at 2.23 Å (4 O), In at 2.24 Å (5 O)", "Bader_charge_e": -0.8}], "from_the_chosen_site_Å": 1.5, "film's_change": {"furthest_move": "O by 2.24 Å", "move_over_0.5_Å": "3 O and 1 In", "bonds_broken": "4 In–O", "bonds_made": "4 In–O"}, "atoms_within_3.5_Å_xyz": "O -0.15 -0.30 0.66; N 0.15 0.30 -0.66; Zn -0.37 -2.19 0.63; In 0.02 2.33 0.27; In 1.95 -0.75 -1.34; In -1.23 -0.45 -2.25; In -0.58 0.57 2.76; O -1.87 1.66 1.49; O 1.45 -2.53 -0.15; O -1.00 -2.39 -1.48; O 0.71 2.21 2.25; O 1.86 2.55 -0.71; O -1.75 2.74 -0.91; O -3.16 -0.50 -1.15; O 0.85 -2.16 2.58", "its_own_atoms'_wavenumbers_cm⁻¹": [787, 585, 511, 471, 278, 144], "highest_filled_Kohn–Sham_level,_where_it's_over_the_valence_edge_and_lies_at_the_defect,_from_the_conduction_edge_eV": {"r²SCAN": -0.38, "HSE06": -1.25, "DD-PBE0": -1.88, "HISS": -2.08, "HSE06, relaxed": -1.31}, "formation_energy_eV": {"r²SCAN": 5.37, "HSE06": 5.46, "DD-PBE0": 5.75, "HISS": 6.18, "HSE06, relaxed": 5.45}, "of_which_the_images'_correction_in_r²SCAN_eV": 0.1, "to_add_for_a_free_energy_eV": {"against": "1 bar of N₂ and 0.2 bar of O₂", "100 °C": -0.08}}, {"charge": "0", "starting_structures": "8, of which 1 shared their charge with a band, or had no bond to hold it", "its_anions": [{"atom": "N", "its_metals_(and_how_many_O_each_has)": "In at 2.10 Å (4 O), In at 2.16 Å (5 O), In at 2.18 Å (5 O)", "Bader_charge_e": -1.1, "spin": 0.82}], "atoms_with_at_least_0.1_of_the_hole's_spin": [{"atom": "N", "its_metals_(and_how_many_O_each_has)": "In at 2.10 Å (4 O), In at 2.16 Å (5 O), In at 2.18 Å (5 O)", "Bader_charge_e": -1.1, "spin": 0.82, "is_the_defect's_own_atom": true}], "from_the_chosen_site_Å": 0.03, "film's_change": {"furthest_move": "In by 0.08 Å"}, "atoms_within_3.5_Å_xyz": "N 0.00 0.00 0.00; In 1.81 -1.06 0.02; In -1.53 -0.94 -1.20; In -0.07 1.39 1.68; O -1.53 -0.19 2.35; Zn -0.78 -2.00 1.98; O 1.50 2.42 0.85; O -1.30 -2.67 -0.04; O -1.79 0.85 -2.30; O 0.17 -1.12 -2.83; O 1.02 -2.61 1.31; O -1.93 2.33 0.75; O 1.73 0.41 2.72; O 2.75 -0.08 -1.87; In -1.55 2.71 -1.25", "formation_energy_eV": {"r²SCAN": 4.54, "HSE06": 4.53, "DD-PBE0": 4.54, "HISS": 4.58, "HSE06, relaxed": 4.54}}, {"charge": "−1", "starting_structures": "34", "it_is": "a nitride ion", "its_anions": [{"atom": "N", "its_metals_(and_how_many_O_each_has)": "In at 2.08 Å (4 O), In at 2.12 Å (4 O), In at 2.15 Å (5 O), In at 2.21 Å (5 O)", "Bader_charge_e": -1.54}], "from_the_chosen_site_Å": 0.1, "film's_change": {"furthest_move": "In by 1.28 Å", "move_over_0.5_Å": "2 In and 1 O", "bonds_broken": "3 In–O", "bonds_made": "3 In–O"}, "atoms_within_3.5_Å_xyz": "N 0.00 0.00 0.00; In 1.80 -1.04 -0.05; In -0.44 1.88 -0.87; In -1.49 -1.02 -1.16; In 0.00 1.16 1.88; O 1.37 2.35 0.82; Zn -0.76 -2.02 1.92; O -1.55 -0.28 2.49; O -1.66 0.86 -2.29; O -1.77 2.25 0.72; O -1.27 -2.76 -0.03; O 0.23 -1.18 -2.79; O 1.06 -2.61 1.30; O 1.81 0.41 2.80; O 2.80 -0.12 -1.89; O -3.35 -0.88 0.15", "its_own_atoms'_wavenumbers_cm⁻¹": [660, 578, 426], "highest_filled_Kohn–Sham_level,_where_it's_over_the_valence_edge_and_lies_at_the_defect,_from_the_conduction_edge_eV": {"r²SCAN": -0.59, "HSE06": -1.43, "DD-PBE0": -2.06, "HISS": -2.23, "HSE06, relaxed": -1.54}, "formation_energy_eV": {"r²SCAN": 4.57, "HSE06": 4.29, "DD-PBE0": 4.03, "HISS": 4.04, "HSE06, relaxed": 4.24}, "of_which_the_images'_correction_in_r²SCAN_eV": 0.04, "to_add_for_a_free_energy_eV": {"against": "1 bar of N₂ and 0.2 bar of O₂", "100 °C": -0.04}}], "between_the_charges'_forms_in_r²SCAN_Å": {"+1 and 0": 1.5, "+1 and −1": 1.5, "0 and −1": 0.1}, "levels_from_the_conduction_edge_eV": {"(+1/−1)": {"r²SCAN": -0.4, "HSE06": -0.58, "DD-PBE0": -0.86, "HISS": -1.07, "HSE06, relaxed": -0.6}, "(+1/0)": {"r²SCAN": -0.84, "HSE06": -0.92, "DD-PBE0": -1.21, "HISS": -1.61, "HSE06, relaxed": -0.91}, "(0/−1)": {"r²SCAN": 0.03, "HSE06": -0.24, "DD-PBE0": -0.51, "HISS": -0.54, "HSE06, relaxed": -0.3}}, "those_levels_over_the_valence_edge_eV": {"(+1/−1)": {"r²SCAN": 0.35, "HSE06": 1.17, "DD-PBE0": 1.52, "HISS": 1.57, "HSE06, relaxed": 1.22}, "(+1/0)": {"r²SCAN": -0.09, "HSE06": 0.83, "DD-PBE0": 1.17, "HISS": 1.03, "HSE06, relaxed": 0.92}, "(0/−1)": {"r²SCAN": 0.78, "HSE06": 1.51, "DD-PBE0": 1.87, "HISS": 2.11, "HSE06, relaxed": 1.53}}, "correlation_energy_U,_the_second_electron's_level_less_the_first's_eV": {"r²SCAN": 0.87, "HSE06": 0.68, "DD-PBE0": 0.7, "HISS": 1.07, "HSE06, relaxed": 0.61}, "stablest_of_these_charges_at_the_conduction_edge,_before_any_hop": {"r²SCAN": "0", "HSE06": "−1", "DD-PBE0": "−1", "HISS": "−1", "HSE06, relaxed": "−1"}, "those_methods_agree_on_it": false, "formation_energy_of_this_site's_bare_vacancy,_before_any_settling_elsewhere,_by_charge_eV": {"+2": {"r²SCAN": 2.37, "HSE06": 2.49, "DD-PBE0": 3.06, "HISS": 3.66, "HSE06, relaxed": 2.56}, "0": {"r²SCAN": 3.41, "HSE06": 3.05, "DD-PBE0": 3.06, "HISS": 3.43, "HSE06, relaxed": 3.06}}, "energy_of_filling_it_from_½N₂,_with_electrons_at_the_conduction_edge_eV": {"from charge 0 to −1": {"r²SCAN": 1.16, "HSE06": 1.24, "DD-PBE0": 0.96, "HISS": 0.61, "HSE06, relaxed": 1.18}, "from charge +2 to −1": {"r²SCAN": 2.2, "HSE06": 1.8, "DD-PBE0": 0.97, "HISS": 0.38, "HSE06, relaxed": 1.68}}, "notes": ["In r²SCAN the level (+1/0) is under the valence edge, so that charge's holes would rather be in the band."], "note_on_the_runs": "A run of rough relaxations has up to four, with the time of all and the steps of the longest.", "run_times": ["rough r²SCAN relaxations of a search, in our DFT code, 42 runs (174 atoms): 92 to 2,190 s each on 4 vCPUs (AMD EPYC, Intel Xeon).", "relaxations with a learned potential, and not DFT, 2 runs (174 atoms): 7 to 9 s each on one shared H100.", "r²SCAN relaxation and single point, in our DFT code, 3 runs (174 atoms): 320 to 456 s each on 8 vCPUs (AMD EPYC, AMD EPYC 9755).", "single points in HSE06, DD-PBE0, HISS, with the search for lower states, in our DFT code, 3 runs (174 atoms): 43 to 103 s each on one H100.", "HSE06 relaxation and single point, in our DFT code, 3 runs (174 atoms): 23 to 44 s each on one H100.", "r²SCAN force constants by finite differences, in our DFT code, 3 runs (174 atoms): 222 to 804 s each on 8 vCPUs (AMD EPYC, Intel Xeon).", "the molecule N₂ in each method, with its modes, in our DFT code (2 atoms): 167 s on 8 vCPUs (AMD EPYC).", "the molecule O₂ in each method, in our DFT code (2 atoms): 76 s on one H200.", "rough r²SCAN relaxations of a search, in our DFT code (174 atoms): 12 s on one H200.", "r²SCAN relaxation and single point, in our DFT code (174 atoms): 16 s on one H200.", "single points in HSE06, DD-PBE0, HISS, with the search for lower states, in our DFT code (174 atoms): 54 s on one H200.", "HSE06 relaxation and single point, in our DFT code (174 atoms): 27 s on one H200.", "single points in r²SCAN, HSE06, DD-PBE0, HISS, with the search for lower states, in our DFT code (174 atoms): 130 s on one H200.", "single points in HSE06, with the search for lower states, in our DFT code (174 atoms): 44 s on one H200."]}